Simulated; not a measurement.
{"formula": "Fe2Rh3Cu", "space_group": "P4/mmm", "property": "orbital make-up of the electronic states", "method": {"name": "r²SCAN, with Löwdin's projections of the states", "program": "our DFT code", "known_error": "In our tests on 61 crystals, our DFT code and VASP agreed within 0.05 eV on a centre and 1 point on a share nine times in ten, but another choice of orbitals often changes a share by 10 to 60% of itself, and typically moves a centre by 0.1 eV, or by 0.3 for an early metal's d and 0.7 for a metal's p."}, "notes": ["Our DFT code projects the states on free atoms' orbitals, made orthogonal by Löwdin's method, and our own script averages over energy, so counts and shares are approximate.", "A shell's centre is the mean energy of the middle 80% of its filled states, over all its element's atoms, and its marks are the means around their 10% and 90% points. Its count includes its share of the bonds, so a formally empty shell has one too.", "Energies are from the Fermi level, and states are counted down to −12 eV. A shell may have gaps between its marks, so its centre is a mean and needn't be a level. Weight in a distant band can pull a mark far out, and the centre too.", "Densities of states are of both spins, and are converged to about 5%, except beside narrow peaks and in dips. Those at the Fermi level are averaged over about 0.1 eV, so beside a steep edge they take in its tail.", "The rest of the states lies in shells that aren't named, such as most elements' outer s, or in no orbital, as between the atoms. Most metals' empty p shells aren't projected on, so their neighbours' counts and shares take in part of that weight.", "The remaining notes are on the crystal's structure and ground state.", "r²SCAN puts the magnetic metals Cr, Fe and Co too low in energy beside many of their compounds, so one that has been made can seem unstable, most of all where that element is among its competing phases.", "r²SCAN can give a metal moments that are too large, or that the real one lacks, and can choose the wrong order."], "caution": "The crystal's structure or ground state is in some doubt; see the notes after the results.", "structure": {"cell": {"a": 2.999, "c": 8.793}, "sites": [["Fe", "2g", 0, 0, 0.1734], ["Rh", "1c", 0.5, 0.5, 0], ["Rh", "2h", 0.5, 0.5, 0.3326], ["Cu", "1b", 0, 0, 0.5]], "relaxed_in": "r²SCAN", "starting_structure": "a calculated one from the Alexandria database"}, "values": {"filled_shells": {"Fe 3d": {"electrons_per_atom": 6.4, "centre_eV": -3.61, "lower_mark_eV": -5.4, "upper_mark_eV": -1.2}, "Rh 4d": {"electrons_per_atom": 8.4, "centre_eV": -2.61, "lower_mark_eV": -5.0, "upper_mark_eV": -0.6}, "Cu 3d": {"electrons_per_atom": 9.7, "centre_eV": -2.33, "lower_mark_eV": -4.0, "upper_mark_eV": -0.8}}, "states_at_the_fermi_level_per_eV_per_atom": 0.4, "mean_states_per_eV_per_atom_in_ranges_from_the_fermi_level": {"−1.5 to 0 eV": 1.3, "−0.3 to 0 eV": 0.66, "0 to 0.3 eV": 0.27, "0 to 1.5 eV": 0.69}, "shares_at_the_fermi_level_percent": {"Rh 4d": 45, "Fe 3d": 20, "Cu 3d": 13, "the rest": 22}, "states_at_the_fermi_level_per_eV_per_atom_of_its_element": {"Fe 3d": 0.24, "Rh 4d": 0.36, "Cu 3d": 0.31}}, "ground_state": {"method": "r²SCAN", "program": "our DFT code", "energy_above_hull_meV_per_atom": 8, "magnetic_order": "ferromagnetic"}, "notes_on_the_results": {"notes": ["Within 1.5 eV of the Fermi level the density of states, per eV and atom and averaged over about 0.1 eV, is highest (1.85) at the lower end of that range. Within 1.5 eV of the Fermi level it is lowest (0.20) at +0.35 eV.", "The remaining notes are on the crystal's structure and ground state.", "The crystal's relaxation moved far from the starting structure.", "The ground state leaves out spin–orbit coupling, which is strong on Rh, and can change or remove the moments, and with them the order and any gap."]}, "run_times": {"this_property": ["Our DFT code, r²SCAN single point with density of states (6 atoms, 576 k-points, 3,872-point k-mesh for the density of states, spin-polarised): 41 s on 16 vCPUs (Intel Xeon)."]}}